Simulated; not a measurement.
{"formula": "C8H14Cl2Cu2N4S2", "space_group": "P2_1/c", "property": "relaxed structure and formation energy", "method": {"name": "r²SCAN+rVV10", "program": "dft", "known_error": "On molecular and organic crystals with hydrogen in our tests, none with a Hubbard U, it put 14 formation energies 0.1 eV per atom below their measured enthalpies, and made volumes 5% too small, on average. Its competing phases and elements may have used any of our builds. Put on one zero, their energies agreed within 0.13 meV per atom in nine of ten, but about one magnetic run in fifty ended in another state."}, "notes": ["The hull is built from a list of measured and predicted phases of these elements, in the same method. Most of those were relaxed by a learned potential and then loosely by DFT, which in a few left the potential's cell as it was.", "In our tests the cohesive energies of 22 transition metals missed by 0.4 eV per atom on average, and a compound carries its elements' errors in proportion.", "The formation energy leaves out zero-point energy, which matters with so much hydrogen, and in our tests those of compounds rich in N–H bonds lay 0.06 to 0.19 eV per atom below their measured enthalpies.", "An organic compound can lie far above the hull and still keep, since its bonds change only over high barriers.", "The groups are judged by their atoms' distances, and leave out bonds to metals.", "A label such as C1 counts that element's sites, in the structure's order.", "The formation energy is relative to fcc Cu, graphite, N₂ molecules, H₂ molecules, orthorhombic S₈ and Cl₂ molecules.", "Our list of phases has no other structure of this formula, so none was compared.", "r²SCAN binds monovalent Cu in halides too weakly against divalent Cu and the metal, by 0.3 to 0.5 eV for each Cu atom in our tests against measurement. So it makes the real CuCl, CuBr and CuI unstable, and halides with less Cu too stable.", "r²SCAN+rVV10 puts Cu's and Ag's filled d levels too high, so such a compound's gap is typically 0.6 to 1.1 eV too narrow, and can close."], "structure": {"cell": {"a": 7.798, "b": 10.694, "c": 11.12, "beta": 129.25}, "sites": [["Cu", "4e", 0.1748, 0.0508, 0.1132], ["C", "4e", 0.2059, 0.506, 0.3394], ["C", "4e", 0.2402, 0.5774, 0.2413], ["C", "4e", 0.3569, 0.5863, 0.899], ["C", "4e", 0.4851, 0.6055, 0.057], ["N", "4e", 0.1844, 0.1156, 0.822], ["N", "4e", 0.3692, 0.0196, 0.3398], ["H", "4e", 0.0934, 0.634, 0.1566], ["H", "4e", 0.1761, 0.1688, 0.8947], ["H", "4e", 0.197, 0.1588, 0.7456], ["H", "4e", 0.2694, 0.5142, 0.1789], ["H", "4e", 0.2429, 0.6576, 0.818], ["H", "4e", 0.3813, 0.6407, 0.3128], ["H", "4e", 0.4722, 0.6914, 0.1025], ["S", "4e", 0.1914, 0.5846, 0.4666], ["Cl", "4e", 0.251, 0.24, 0.5947]], "relaxed_in": "r²SCAN+rVV10", "before_relaxation": {"source": "a measured one from the Crystallography Open Database", "space_group": "P2_1/c", "cell": {"a": 7.977, "b": 10.673, "c": 11.199, "beta": 127.78}, "sites": [["Cu", "4e", 0.1833, 0.0574, 0.1176], ["C", "4e", 0.2065, 0.5086, 0.344], ["C", "4e", 0.2143, 0.5825, 0.2349], ["C", "4e", 0.3432, 0.5765, 0.9041], ["C", "4e", 0.4732, 0.6001, 0.0568], ["N", "4e", 0.2155, 0.1116, 0.8393], ["N", "4e", 0.3674, 0.0235, 0.3447], ["H", "4e", 0.0845, 0.6285, 0.1691], ["H", "4e", 0.2114, 0.1571, 0.9008], ["H", "4e", 0.2257, 0.1463, 0.7747], ["H", "4e", 0.232, 0.5268, 0.176], ["H", "4e", 0.2343, 0.6325, 0.8398], ["H", "4e", 0.3314, 0.6399, 0.2891], ["H", "4e", 0.4493, 0.6712, 0.0924], ["S", "4e", 0.1879, 0.5857, 0.4692], ["Cl", "4e", 0.2675, 0.235, 0.6023]]}}, "values": {"formation_energy_eV_per_atom": -0.205, "energy_above_hull_meV_per_atom": 187, "cohesive_energy_eV_per_atom": 4.29, "band_gap_eV": 1.53, "gap_is_direct": true, "least_direct_gap_eV": 1.53, "density_g_per_cm3": 1.98, "volume_Å3_per_atom": 11.22, "magnetic_order": "none", "covalent_groups_of_non_metals_per_formula_unit": {"C2H5NS": 2, "C4H4N2": 1}, "dimensions_of_bonding": 1, "is_polar": false, "nearest_neighbours_Å": {"N–H": 1.02, "C–H": 1.08, "C–N": 1.31, "C–S": 1.71, "Cu–N": 1.98, "H–Cl": 2.14}, "neighbours": {"Cu": "1 N at 1.98 Å, 2 S at 2.25 and 2.42 Å, 1 Cl at 2.36 Å and 1 Cu at 2.50 Å [CuNS₂Cl tetrahedron, angles 97 to 118°]", "C1": "1 N at 1.31 Å, 1 C at 1.49 Å (N–C–C 118°) and 1 S at 1.71 Å", "C2": "3 H (2 at 1.09 and 1 at 1.10 Å) and 1 C at 1.49 Å", "C3 and C4": "1 H at 1.08 Å, 1 N at 1.34 Å and 1 C at 1.38 Å (N–C–C 122°)", "N1": "2 H at 1.02 and 1.03 Å (119° apart) and 1 C at 1.31 Å", "N2": "2 C at 1.34 Å (116° apart) and 1 Cu at 1.98 Å", "H1, H4, H5, H6 and H7": "1 C at 1.08 to 1.10 Å", "H2 and H3": "1 N at 1.02 to 1.03 Å, facing 1 Cl at 2.14 to 2.15 Å (N–H···Cl 164 to 175°)", "S": "1 C at 1.71 Å and 2 Cu at 2.25 and 2.42 Å", "Cl": "2 H at 2.14 and 2.15 Å (bonded to other atoms) and 1 Cu at 2.36 Å"}, "lowest_mixture_of_other_formulas": [{"formula": "NH4Cl", "space_group": "P-43m", "share_of_atoms": 0.375, "formation_energy_eV_per_atom": -0.706, "structure_is_from": "the Materials Project"}, {"formula": "NH3", "space_group": "P2_13", "share_of_atoms": 0.25, "formation_energy_eV_per_atom": -0.365, "structure_is_from": "the Materials Project"}, {"formula": "C", "share_of_atoms": 0.25}, {"formula": "CuS", "space_group": "R-3m", "share_of_atoms": 0.125, "formation_energy_eV_per_atom": -0.291, "structure_is_from": "our own calculations"}], "energy_above_that_mixture_meV_per_atom": 187}, "measured": ["Measured at 296 K: a = 7.977 Å, b = 10.673 Å, c = 11.199 Å and β = 127.78° (Troyano et al., CrystEngComm, 2016; COD 7224006). The relaxed volume is 4.7% smaller. In the measured cell, the relaxed fractional coordinates put every atom but H within 0.21 Å of its measured place, and every H within 0.40 Å. A measured place of H is often rough, above all where it was found with X-rays, which hardly see H and put it too near the atom that it is bonded to.", "Measured: volume 11.77 Å³/atom (296 K, diffraction)."], "notes_on_the_results": {"notes": ["DFT reaches this structure both by itself and after a learned potential has taken the relaxation's first steps. No distortion of lower symmetry was looked for, except any that an order of spins or orbitals brings, so the crystal may be unstable against one.", "Through its 1 N, 2 S and 1 Cl, Cu shares an edge with 1 Cu. That count leaves out C.", "The strongest bonds, judged by their lengths, form chains, and the shortest contact between those is H–Cl at 2.15 Å. Between atoms other than H it is N–Cl at 3.18 Å.", "The CuS in the mixture lies 8 meV per atom below a measured form, which is in space group P6_3/mmc (COD 9009723).", "The relaxed crystal is itself among the listed phases, and the Materials Project or the COD lists a sample in its space group.", "No moments survive from a start with parallel spins.", "The band gap is direct, at a point near k = (0.49, 0.27, 0.01). The valence bands are as high at the zone-boundary point k = (0, 0, 0.5), to within 0.01 eV. The conduction bands are as low at the zone-boundary point k = (0.5, 0, 0), to within 0.01 eV. Here k is in the reciprocal axes of the conventional cell."]}, "run_times": {"relaxation_and_ground_state": ["The learned potential PET-MAD, first guess at the structure, which DFT may not use (64 atoms): 55 s on 4 vCPUs (AMD EPYC).", "r²SCAN+rVV10 single point, 2 runs (64 atoms, spin-polarised): 18 s (12 k-points) and 18 s (16 k-points) on 16 vCPUs (AMD EPYC).", "r²SCAN+rVV10 relaxation, 4 runs (64 atoms): from 29 s (8 k-points, 10 steps) to 54 s (12 k-points, 15 steps) on 16 vCPUs (AMD EPYC), summing to 2.5 min.", "r²SCAN+rVV10 single point with band energies, 3 runs (64 atoms, 16 k-points): from 17 s (bands at 27 k-points) to 31 s (bands at 64 k-points) on 16 vCPUs (AMD EPYC), summing to 76 s.", "Together these used 73 vCPU-minutes."]}}